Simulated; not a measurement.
{"formula": "Th2CoB10", "space_group": "Pbam", "property": "Bader charges", "method": {"name": "r²SCAN, with Bader's analysis of the density", "program": "our DFT code", "known_error": "In our tests on over 100 crystals, our DFT code's and VASP's mean charges of an element differed by 0.01 e in the median, and by about 0.3 e at most, in perchlorates, where our DFT code's match a calculation with all the electrons."}, "notes": ["Sites are numbered by element in the order of the structure's list, and are given only where an element's atoms differ by 0.05 e or more.", "A Bader charge is not an oxidation state: in a salt it's usually smaller, and in an alloy it also counts how the atoms share the space.", "Our own script averages the atoms' charges, and gives any maximum of the density on a bond between two like atoms of a non-metal or metalloid to those atoms.", "Electrons between the atoms, as in an electride, count as an atom's unless the density has a maximum there.", "The values leave out spin–orbit coupling."], "values": {"mean_charges_e": {"Th": 2.05, "Co": -0.03, "B": -0.41}, "charges_of_unlike_sites_e": {"B1": -0.38, "B2": -0.43, "B3": -0.46, "B4": -0.38}, "mean_basin_volumes_Å3": {"Th": 19.1, "Co": 10.7, "B": 8.3}}, "structure": {"cell": {"a": 5.614, "b": 11.202, "c": 4.178}, "sites": [["Th", "4g", 0.1988, 0.3659, 0], ["Co", "2b", 0, 0, 0.5], ["B", "4h", 0.0344, 0.1871, 0.5], ["B", "4h", 0.1275, 0.54, 0.5], ["B", "4h", 0.1531, 0.6971, 0.5], ["B", "8i", 0.2001, 0.1131, 0.2003]], "relaxed_in": "r²SCAN", "starting_structure": "a measured one from the Crystallography Open Database"}, "ground_state": {"method": "r²SCAN", "program": "our DFT code", "energy_above_hull_meV_per_atom": 0, "magnetic_order": "none"}, "run_times": {"this_property": ["Our DFT code, r²SCAN single point with Bader charges (26 atoms, 378 k-points): 27 s on 16 vCPUs (AMD EPYC)."]}}